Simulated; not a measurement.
{"step": "Ru(hfac)2(CO)2* + O* → Ru(hfac)2(CO)* + CO2*", "covered_by": "O*, 8 in the cell, or 5.0 a nm²", "abbreviations": {"hfac": "hexafluoroacetylacetonate, C5HO2F6"}, "face": "Ru(0001)", "about": "Part of a network of reactions for the thermal atomic layer deposition of Ru on itself. The slab was cut from the crystal at rev-vdW-DF2's lattice (a = 2.711, c = 4.276 Å), and is 6.4 Å thick, with its lowest 50% of atoms held. In rev-vdW-DF2's tests of this slab with Cl, CO and an adatom, a finer k-mesh than the energies' moved an energy of adsorption by up to 0.01 eV (0.5%), a wider cell (where the site was the same) by 0.01 eV (0.6%), and more held layers by 0.07 eV (3.3%), where the percentages are of those energies' mean size.", "method": "Plane-wave PAW DFT in our DFT code. rev-vdW-DF2 made the structures and vibrations, from starts that learned potentials proposed, and r²SCAN+rVV10, optB88-vdW and RPBE are single points on those structures. optB88-vdW is close kin to rev-vdW-DF2, so their agreement shows little. RPBE has no dispersion, so it binds large fragments too weakly, to the slab and to each other. A star marks what is adsorbed. Energies are electronic, with no zero-point energy unless they say so. PET-MAD ran with D3 dispersion. The slab is Ru100, with its lowest 50 atoms held, in a cell of 1.59 nm² by 27.5 Å, with a dipole correction. Its k-mesh is 2×2 shifted for structures and 3×3 shifted for energies, which are extrapolated from a Gaussian smearing of 0.2 eV. Each energy had a search for lower electronic states. rev-vdW-DF2's also tested for a magnet, and the other methods have spin only where it found one. In a bond or a structure the slab's atoms are marked (s) and the layer's (l), and z is from the slab's highest atom under the layer alone. Atoms count as bonded within 1.22 times the sum of their covalent radii plus 0.1 Å, and hollows of different stacking aren't told apart. Wavenumbers are with the slab held still, so by the reduced mass the stretch of a bond to one of its atoms is too low, by up to about half where that atom is much the lighter. The layer is held still too, so the stretch of a heavy atom's bond to one of its light atoms can be several times too low. The layer's copies are spectators, and whatever the equation names is added to them. Every structure has that same count, which stay whole on the slab but are arranged anew, and its energy is taken against the layer alone, as its own search arranged it, which needn't be the lowest way. What is added can squeeze the spectators into the rest of a small cell, which can cost more than on a wide face at this coverage. Only a metal atom that is added, bare or in a complex, may bond to spectators, and not if one of its ligands is their like. Any other bond to one counts as another species, and so as another step. Whether such a layer would form, or last at a process's temperature, isn't tested here. Each reactant and product is at its lowest found, in a cell of its own with the whole layer. But Ru(hfac)2(CO)2* was sought by landing the free molecule, so a lower form may lie behind a barrier. A path may pass through such a form, and the values still count from the given one.", "the_layer_alone_in_rev-vdW-DF2": {"copies_by_their_bonds": {"O to 3 Ru": 8}}, "search": "The learned potential PET-MAD began 36 scans and 80 guesses with the bonds half made, tried tops in 96 further arrangements of the spectators, and refined the lowest. DFT tried 3 of its lowest paths, and a lower one may exist. Moves between sites, of the spectators too, are taken to be faster than the step.", "known_errors": ["Against 15 barriers of small molecules on Ru, Rh, Ir and NiAl, derived from measurements (three are those of functionals that match molecular beams, one of them RPBE), the mean absolute error was 0.41 eV (46% of the mean size) in rev-vdW-DF2, 0.50 (55%) in r²SCAN+rVV10, 0.35 (39%) in optB88-vdW and 0.16 (18%) in RPBE. On average rev-vdW-DF2 put the 7 from the gas 0.56 eV (77%) too low, the 5 splittings on the surface 0.29 eV (31%) too low and the 3 recombinations 0.28 eV (22%) too high. In rev-vdW-DF2, 29 differences between them of over 0.2 eV (0.87 on average) were 58% off, and 86% had the right sign. So rev-vdW-DF2 missed our pass mark (0.2 eV and 25%, with differences under 50% off and 85% right in sign). RPBE met it. Trends between faces are barely tested. No measured case had a halogen, a precursor or a large ligand, or was on Mo or a silicide.", "In all 26 whole reactions that were checked against tabulated enthalpies (of metal halides, carbonyls and RuO₄), all four methods put the way from the gaseous precursor to the film too far uphill, by a mean 1.6 to 1.9 eV a molecule (47% to 57% of the mean size). Their spread doesn't show this error, and how it's shared among the steps is unknown.", "That check is of clean faces. Among spectators only two values were checked, water's binding among O on Ru and CO's barrier to burning among O on Rh (with 0.44 of a layer, against the measured 0.5), and the mean absolute error was 0.18 eV (20% of the mean size) in rev-vdW-DF2, 0.33 (37%) in r²SCAN+rVV10, 0.18 (21%) in optB88-vdW and 0.27 (30%) in RPBE. These are too few for a pass.", "A lower arrangement may exist. A fragment that is no step's reactant has seldom had such a start.", "Of 161 random states and tops on covered faces, a search twice as long from another seed found one lower by over 0.1 eV for 29 (18%), by 1.12 eV at most, and only a higher one for 25. It found one for 1 of the 2 that had none.", "In 14 random cases with no spin in the narrower cells, VASP's r²SCAN+rVV10 gave the saddles' heights over their two ends within 0.008 eV of this program's on average (1.0% of their mean size), and 0.04 eV at worst."], "outcome": "The top is a saddle that was converged on DFT's forces, with a negative curvature along its mode. DFT relaxations from its two sides gave the structures before and after it. Those could stop at 0.05 eV/Å, so either may be a shelf and no true minimum.", "top_above_the_reactants_eV": {"covered": {"rev-vdW-DF2": 1.92, "r²SCAN+rVV10": 2.11, "optB88-vdW": 1.9, "RPBE": 1.88, "range": "0.23 eV, 12% of their mean size (0.21 eV without RPBE)"}, "clean": {"rev-vdW-DF2": 1.94, "r²SCAN+rVV10": 2.24, "optB88-vdW": 1.98, "RPBE": 1.18}}, "rise_of_the_top_from_the_clean_face_eV": {"rev-vdW-DF2": 1.63, "r²SCAN+rVV10": 1.75, "optB88-vdW": 1.64, "RPBE": 1.87, "range": "0.24 eV, 14% of their mean size (0.12 eV without RPBE)", "signs": "agree"}, "rates": {"about": "By transition-state theory, at kT/h over the highest in free energy of the top and the two sides, with no tunnelling, diffusion or count of equivalent paths. Where two fragments meet, a constant is per site, and is to be multiplied by both coverages. The adsorbate's atoms vibrate harmonically on a rigid slab, with imaginary modes and those under 50 cm⁻¹ raised to that, which understates the entropy of what is loosely bound. They leave out the layer's own vibrations and the entropy of its arrangements. The products apart have no energy here, so no rise to them is counted.", "°C": [200, 300, 400], "forward": {"rev-vdW-DF2_zero_point_change_to_the_top_eV": -0.03, "rev-vdW-DF2_prefactor_over_the_top_at_300_°C_per_s": "6.2e+12", "log10_rate_constant_per_s": {"rev-vdW-DF2": [-7.4, -3.9, -1.4], "r²SCAN+rVV10": [-9.4, -5.5, -2.8], "optB88-vdW": [-7.2, -3.7, -1.2], "RPBE": [-6.9, -3.5, -1.0], "range": [2.5, 2.0, 1.8], "range_without_RPBE": [2.2, 1.8, 1.6]}}}, "in_rev-vdW-DF2": {"apart": {"Ru(hfac)2(CO)2*": "Ru to 1 Ru; C to 2 Ru; O to 1 Ru (×3); C to 1 Ru (×3); F to 1 Ru", "O*": "O to 3 Ru"}, "along_the_path": {"before": {"eV_against_the_top_on_the_structures_mesh": -0.83, "parting_Ru1–C2_Å": 2.25, "forming_C2–O34_Å": 2.79, "bonded": "Ru to 2 Ru; C to 3 Ru; O to 1 Ru (×3); C to 1 Ru (×3); F to 1 Ru; O to 3 Ru"}, "top": {"eV_against_the_top_on_the_structures_mesh": 0.0, "parting_Ru1–C2_Å": 2.09, "forming_C2–O34_Å": 1.69, "bonded": "Ru to 1 Ru; C to 1 Ru (×4); O to 1 Ru (×3); F to 1 Ru; O to 3 Ru"}, "after": {"eV_against_the_top_on_the_structures_mesh": -0.85, "parting_Ru1–C2_Å": 3.17, "forming_C2–O34_Å": 1.29, "bonded": "Ru to 2 Ru; C to 3 Ru; O to 1 Ru (×4); C to 1 Ru (×3)"}}, "at_the_top": {"bonds_to_the_slab_Å": {"Ru1–Ru(s)": [3.01], "C2–Ru(s)": [2.03], "O3–Ru(s)": [2.24], "O20–Ru(s)": [2.06], "C21–Ru(s)": [2.29], "C22–Ru(s)": [2.28], "C24–Ru(s)": [2.26], "O25–Ru(s)": [2.12], "F28–Ru(s)": [2.39], "O34–Ru(s)": [2.04, 2.2, 2.21]}, "own_bonds_Å": {"Ru1–C2": 2.09, "C2–O3": 1.24, "Ru1–C4": 1.85, "C4–O5": 1.15, "Ru1–O6": 2.05, "O6–C7": 1.27, "C7–C8": 1.4, "C8–C10": 1.39, "Ru1–O11": 2.06, "C10–O11": 1.27, "C10–C12": 1.54, "C12–F13": 1.35, "C12–F14": 1.35, "C12–F15": 1.35, "C7–C16": 1.54, "C16–F17": 1.35, "C16–F18": 1.35, "C16–F19": 1.35, "Ru1–O20": 2.12, "O20–C21": 1.41, "C21–C22": 1.46, "C22–C24": 1.44, "Ru1–O25": 2.19, "C24–O25": 1.38, "C24–C26": 1.53, "C26–F27": 1.35, "C26–F28": 1.4, "C26–F29": 1.33, "C21–C30": 1.54, "C30–F31": 1.35, "C30–F32": 1.36, "C30–F33": 1.35, "C2–O34": 1.69}, "bader_charge_e": -1.86, "bader_charges_e": {"Ru1": 1.26, "C2": 0.8, "O3": -1.1, "C4": 1.01, "O5": -1.07, "O6": -1.04, "C7": 0.8, "C8": -0.0, "C10": 0.8, "O11": -1.05, "C12": 1.78, "F13": -0.61, "F14": -0.62, "F15": -0.62, "C16": 1.79, "F17": -0.61, "F18": -0.62, "F19": -0.61, "O20": -1.0, "C21": 0.4, "C22": -0.09, "C24": 0.46, "O25": -1.03, "C26": 1.72, "F27": -0.62, "F28": -0.62, "F29": -0.63, "C30": 1.75, "F31": -0.62, "F32": -0.64, "F33": -0.63, "O34": -0.79}, "work_function_eV": {"the_layer_alone": 5.69, "with_it": 5.63}, "wavenumbers_cm-1": "395i 15 24 27 30 40 48 50 64 70 74 75 78 90 106 107 112 121 130 143 158 168 171 191 201 220 224 233 249 251 256 275 278 284 300 321 331 346 350 366 381 397 419 452 457 462 465 491 494 502 507 509 513 524 533 540 555 572 576 580 584 610 613 635 665 677 701 721 724 746 753 793 799 812 879 931 937 952 1004 1056 1081 1085 1097 1108 1124 1125 1133 1147 1154 1173 1201 1208 1234 1285 1399 1411 1448 1526 1580 2020 3071 3162", "to_the_nearest_spectators_Å": ["O20–O(l) 2.78", "F29–O(l) 2.94", "F33–O(l) 2.95"], "structure_Å": "Ru1 0.00 0.00 2.80; C2 -1.57 1.00 1.86; O3 -2.80 1.03 2.06; C4 -1.45 -0.75 3.66; O5 -2.30 -1.29 4.23; O6 0.00 1.81 3.76; C7 0.47 2.05 4.92; C8 1.08 1.17 5.81; H9 1.38 1.53 6.79; C10 1.41 -0.13 5.44; O11 1.19 -0.72 4.34; C12 2.14 -1.04 6.46; F13 1.26 -1.91 6.99; F14 3.12 -1.74 5.86; F15 2.69 -0.33 7.46; C16 0.31 3.54 5.30; F17 -0.98 3.92 5.18; F18 0.70 3.78 6.57; F19 1.06 4.30 4.47; O20 0.40 -1.85 1.83; C21 1.52 -2.67 2.00; C22 2.79 -1.95 2.13; H23 3.61 -2.50 2.58; C24 2.96 -0.52 2.07; O25 1.98 0.45 1.97; C26 4.13 0.03 2.89; F27 3.72 0.53 4.07; F28 4.74 1.11 2.25; F29 5.10 -0.87 3.13; C30 1.28 -3.79 3.03; F31 1.10 -3.34 4.29; F32 0.16 -4.51 2.73; F33 2.33 -4.64 3.06; O34 -1.01 2.53 1.42; Ru(s) -0.73 0.87 0.01; Ru(s) -3.45 0.97 -0.08; Ru(s) 0.55 -1.41 -0.18; Ru(s) 1.88 -3.68 -0.03; Ru(s) 3.31 -1.35 -0.01; Ru(s) 1.95 0.89 -0.10; Ru(s) 4.67 1.00 -0.13; Ru(s) 0.51 3.24 -0.02; Ru(s) -2.14 3.32 -0.10; O(l) -2.07 -2.93 1.12; O(l) 5.97 -2.93 1.23; O(l) 4.54 -5.35 1.23"}}, "notes": ["Some of the clean face's values are from a cell of another width."], "run_times": ["a search for a fragment's layers with the learned potential PET-MAD (137 atoms): 3,325 s on 16 vCPUs (AMD EPYC).", "anneals by molecular dynamics, and relaxations with a learned potential, and not DFT (108 atoms): 91 s on one shared H100.", "relaxations with a learned potential, and not DFT (108 atoms): 1 s on one shared H100.", "rev-vdW-DF2 relaxation of a slab in our DFT code, 4 runs (108 atoms): 76 to 169 s each on 16 vCPUs (AMD EPYC).", "rev-vdW-DF2 single point on a slab in our DFT code, with a search for lower electronic states, 3 runs (108 atoms): 48 to 780 s each on 16 vCPUs (AMD EPYC).", "a search for a fragment's poses with the learned potential PET-MAD (133 atoms): 2,227 s on 16 vCPUs (AMD EPYC).", "a search for a step's saddles with the learned potential PET-MAD, 2 runs (134 to 142 atoms): 6,415 to 8,594 s each on 16 vCPUs (Intel Xeon).", "a search for a fragment's poses among spectators with the learned potential PET-MAD (141 atoms): 2,974 s on 16 vCPUs (Intel Xeon).", "rev-vdW-DF2 search for a saddle and its ends in our DFT code, with the learned potential PET-MAD choosing the steps, 2 runs (142 atoms): 3,072 to 12,225 s each on 16 vCPUs (AMD EPYC, Intel Xeon).", "r²SCAN+rVV10 single point on a slab in our DFT code, with a search for lower electronic states, 2 runs (108 to 142 atoms): 284 to 1,167 s each on 16 vCPUs (AMD EPYC, Intel Xeon).", "optB88-vdW single point on a slab in our DFT code, with a search for lower electronic states, 2 runs (108 to 142 atoms): 93 to 318 s each on 16 vCPUs (AMD EPYC, Intel Xeon).", "RPBE single point on a slab in our DFT code, with a search for lower electronic states, 2 runs (108 to 142 atoms): 75 to 264 s each on 16 vCPUs (AMD EPYC, Intel Xeon).", "rev-vdW-DF2 relaxation of a held top in our DFT code, with the learned potential PET-MAD choosing the steps (142 atoms): 446 s on 16 vCPUs (Intel Xeon).", "a run of our DFT code that needed more memory (142 atoms): 743 s on 16 vCPUs (Intel Xeon).", "rev-vdW-DF2 single point on a slab in our DFT code, with a search for lower electronic states (142 atoms): 2,600 s on 32 vCPUs (AMD EPYC).", "rev-vdW-DF2 force constants of an adsorbate by finite differences in our DFT code, 6 runs (142 atoms): 1,374 to 3,756 s each on 16 vCPUs (AMD EPYC, Intel Xeon)."]}